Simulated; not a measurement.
{"formula": "Cr2AlC", "space_group": "P6_3/mmc", "property": "sound speeds, the Debye temperature, and rough estimates of the thermal conductivity", "method": {"name": "Christoffel's equation for sound, starting from the crystal as relaxed in vdW-DF2", "program": "VASP 6.6.1", "run_in": "vdW-DF2", "by_quantity": ["Debye temperature, longitudinal speed of sound, transverse speed of sound: vdW-DF2, from the elastic constants"], "in_general": "The elastic constants, from strained cells in the ground state's own method, give the speeds and the Debye temperature. Cahill's model gives the conductivity of a glass, and Slack's formula a rough one for the crystal, with no scattering calculated and the anharmonicity guessed from Poisson's ratio. In our test on 51 measured crystals, with r²SCAN's elastic constants, Slack's was typically off by a factor of 2.6, either way. The ground state's own program gives the stresses. Our own scripts fit the elastic constants to them, and apply the published formulas."}, "values": {"longitudinal_sound_speed_of_a_polycrystal_in_km/s": 7.71, "shear_sound_speed_of_a_polycrystal_in_km/s": 4.72, "Debye_mean_of_the_sound_speeds_in_km/s": 5.21, "highest_sound_speed_in_any_direction_in_km/s": 7.82, "lowest_sound_speed_in_any_direction_in_km/s": 4.59, "acoustic_impedance_of_a_polycrystal_in_MRayl": 39.1, "Debye_temperature_from_the_elastic_constants_in_K": 683, "least_lattice_thermal_conductivity_at_300_K_by_Cahill's_model_in_W/(m_K)": 1.41, "lattice_thermal_conductivity_at_300_K_by_Slack's_formula_in_W/(m_K)": null}, "structure": {"cell": {"a": 2.902, "c": 12.853}, "sites": [["Cr", "4f", "1/3", "2/3", 0.5857], ["Al", "2c", "1/3", "2/3", 0.25], ["C", "2a", 0, 0, 0]], "relaxed_in": "vdW-DF2", "starting_structure": "a calculated one from the Materials Project"}, "notes_on_the_results": {"notes": ["Sound, from the elastic constants by VASP's vdW-DF2: in a polycrystal 7.71 km/s lengthwise and 4.72 in shear, from a bulk modulus of 151 GPa, a shear modulus of 113 GPa and a density of 5.07 g/cm³. Its acoustic impedance is 39.1 MRayl.", "The three waves' speeds in km/s are 7.61, 4.80 and 4.74 along a; 7.80, 4.74 and 4.74 along c. Over all directions they range from 4.59 to 7.82.", "Debye temperature: 683 K, from a mean speed of 5.21 km/s, which is over the single crystal's directions and weights the slowest waves most.", "Cahill's model gives 1.41 W/(m K) at 300 K for the conductivity that its lattice would have as a glass, which is roughly the least that it could have.", "In vdW-DF2 it is a metal, whose electrons carry and scatter heat, so Slack's estimate is left out."]}, "run_times": {"this_calculation": ["The learned potential PET-OMat, finite-difference Hessian to precondition DFT's relaxation, 7 runs (16 atoms): 13 s each on 4 vCPUs (Intel Xeon), summing to 91 s.", "VASP, vdW-DF2 relaxation in a fixed cell for the elastic constants, 7 runs (16 atoms, 1,200 k-points, spin-polarised): from 29 min (2 steps) to 2.3 h (3 steps) on 32 vCPUs, summing to 10 h.", "Together these used 328 vCPU-hours."]}}